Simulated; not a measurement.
{"formula": "K3Ce2ScSe6", "space_group": "C2/m", "property": "refractive index and optical absorption", "method": {"name": "r²SCAN+rVV10 by independent particles, moved to HSE06's gap, without excitons, local fields, phonons or spin–orbit coupling", "program": "dft", "known_error": "We have no test on magnets, and in our tests on 54 other crystals with direct gaps over 1.2 eV, it missed the refractive index measured below the gap by 3% on average."}, "notes": ["Spin–orbit coupling, which is left out, splits a partly filled f shell, and may change the gap and this spectrum markedly.", "The onsets share the error of HSE06's gap. We have no test on such magnets, and in our tests on 44 magnetic insulators of 3d metals HSE06 missed the measured gap by 0.7 eV on average.", "Coordinates of k are in the reciprocal axes of the conventional cell.", "The remaining notes are on the crystal's structure and ground state.", "r²SCAN leaves the 4f electron of trivalent Ce at the Fermi level, which can make an insulator a metal. A partly filled 4f shell has several states in r²SCAN, and a calculation can end in one that is up to 0.1 eV per atom above the lowest.", "r²SCAN+rVV10 can choose the wrong magnetic order, or give one to a crystal that really has none."], "caution": "Some of these results are doubtful; see the notes after them.", "structure": {"cell": {"a": 7.346, "b": 12.726, "c": 7.926, "beta": 108.08}, "sites": [["K", "2a", 0, 0, 0], ["K", "4g", 0, 0.3296, 0], ["Ce", "4h", 0, 0.1662, 0.5], ["Sc", "2d", 0, 0.5, 0.5], ["Se", "4i", 0.2573, 0, 0.7082], ["Se", "8j", 0.2256, 0.3435, 0.7075]], "relaxed_in": "r²SCAN+rVV10", "starting_structure": "a calculated one from the Alexandria database"}, "values": {"refractive_index_at_long_wavelengths": 2.1, "electronic_permittivity": 4.42, "refractive_index_at_589_nm": 2.17, "refractive_index_at_589_nm_by_polarisation": {"perpendicular to the ab plane": 2.08, "along b": 2.22, "along a": 2.22}, "birefringence_at_long_wavelengths": 0.114, "birefringence_at_589_nm": 0.135, "abbe_number": 21, "onset_of_direct_absorption_at_1_per_μm_eV": 3.14, "onset_above_band_gap_eV": 0.36, "onset_of_direct_absorption_at_10_per_μm_eV": 5.04, "direct_absorption_at_589_nm_per_μm": 0, "efficiency_of_an_ideal_solar_cell_0.5_μm_thick_by_direct_absorption_percent": 2.3}, "ground_state": {"method": "r²SCAN+rVV10", "program": "dft", "energy_above_hull_meV_per_atom": 20, "magnetic_order": "antiferromagnetic", "kind_of_order_is_decided_in_this_method": false}, "notes_on_the_results": {"notes": ["Every transition is moved up by 2.24 eV, which makes the least direct gap 3.06 eV, as in HSE06. The band gap in HSE06 is 2.78 eV, and without phonons nothing is absorbed between the two.", "The transition across r²SCAN+rVV10's least direct gap, at the zone-boundary point k = (0, 1, 0), is weak: its Kane energy 2|p|²/m is 0.01 eV, as a mean over polarisations. The first transition at that point whose mean Kane energy is 1 eV or more lies 1.97 eV higher.", "Some polarisation reaches 1 per μm at 3.12 eV, but from 3.80 to 4.01 eV none does, and only at 4.18 eV do they all. The first polarisation lies at 4° from a and the last along b, 90° apart. In between, the strongest absorption falls back to 0.00 per μm, at 3.90 eV.", "Up to 10 eV, the mean ε₂, smoothed by 0.1 eV, has 5 peaks, of which the lowest in energy and the most prominent are 0.24 at 3.3 eV, 7.9 at 5.4 eV, 5.7 at 6.3 eV and 7.0 at 8.6 eV.", "Sunlight (AM1.5G) offers 3.2 mA/cm² above the band gap of 2.78 eV, of which a film 500 nm thick on a mirror, with no reflection at its front, absorbs 1.0 by direct transitions. With only the radiative loss of a perfect absorber with that gap, a film's efficiency would be 2.3%. That is as uncertain as the absorption near the edge.", "The shift exceeds the gap that it corrects, so the strength of the absorption near the edge is uncertain. Where that absorption is strong, the index is uncertain too, even at long wavelengths. In a magnet one shift for all transitions is crude, and those within an ion's own shell, which colour many such crystals, are missing. r²SCAN+rVV10 misplaces the f levels of Ce, so the transitions from or to them are unreliable.", "A weaker band lies below the main absorption, and the onset at 1 per μm may be either's.", "The remaining notes are on the crystal's structure and ground state.", "The magnetic order is undecided, since the lowest states are too close to rank with confidence.", "The gap depends on the order: in r²SCAN+rVV10 and on the same k-points, another state, with a net moment of 2.0 μB per formula unit, has a gap that is 0.08 eV narrower.", "Beside the open 4f shell of trivalent Ce, the gap in r²SCAN+rVV10 usually opens at the 4f levels, and one of this size was typically a third of HSE06's in our tests."]}, "run_times": {"this_property": ["HSE06 single point with band energies (12 atoms, 3×3×3 k-mesh, bands at 5 k-points, spin-polarised): 8.1 min on 16 vCPUs (Intel Xeon).", "r²SCAN+rVV10 single point with independent-particle optics, 2 runs (12 atoms, 108 k-points, spin-polarised): 2.5 min (1 k-point for the optics, 49 empty bands) and 8.5 min (92 empty bands, k·p interpolation between the k-points) on 16 vCPUs.", "Together these used 5.1 vCPU-hours."]}}